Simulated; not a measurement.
{"formula": "Hf4GaAl", "space_group": "P4/mcc", "property": "optical response and colour of a metal", "method": {"name": "r²SCAN", "program": "dft", "known_error": "In our tests on 21 metals, its reflectance near 633 nm missed the measured one by 4 percentage points in the median, but by 19 to 28 in copper, TiN and AuAl₂, and in an earlier test by 38 in VN."}, "notes": ["The spectrum is that of independent particles, without local fields or spin–orbit coupling. The free electrons' damping isn't calculated, but taken as 0.1 eV. The transitions between bands are smeared by 0.1 eV, and their lifetimes, which would smooth peaks and dips, are left out.", "A reflectance is a flat surface's at normal incidence, and the colour is that of its mirror reflection in daylight. They and ε are means over polarisations. The film is free-standing and has that mean ε, and the sunlight is AM1.5G. The sphere is far smaller than the wavelength, and a value for a range is a mean over photon energy. The dip is the lowest clear local minimum from 390 to 750 nm, and its place is only rough.", "The lowest plasmon is taken as the first energy at which ε₁ rises through zero with an ε₂ under 2, or under 5 if that zero is sharp. The strongest peak of energy loss can lie far higher. Over 8 eV ε₁ often grazes zero, so the plasmon can be many eV wide, and another zero could have counted. Its energy hasn't been tested against measurement."], "values": {"unscreened_plasma_energy_of_free_electrons_eV": 3.75, "least_unscreened_plasma_energy_over_polarisations_eV": 3.08, "polarisation_of_plasmon_and_onset": "along c", "lowest_plasmon_eV": 16.43, "interband_onset_eV": null, "reflectance_percent": {"450 nm": 48, "550 nm": 43, "633 nm": 44, "650 nm": 45}, "permittivity_at_633_nm": {"ε1": 2.6, "ε2": 13}, "dip_in_reflectance": {"wavelength_nm": 580, "reflectance_percent": 42}, "interband_ε2": {"0.5 eV": 54, "0.75 eV": 32, "1 eV": 23, "1.25 eV": 20, "1.5 eV": 15, "2 eV": 13, "3 eV": 13, "5 eV": 7.8}, "colour_CIELAB": {"L*": 72, "a*": 0, "b*": -5, "C*": 5}, "sunlight_absorbed_by_an_opaque_piece_percent": 46, "daylight_through_a_10_nm_film_percent": 31, "width_of_hyperbolic_range_eV": 0.0, "absorption_of_a_small_sphere_in_water_um2_per_um3": {"400 to 700 nm": 16, "700 to 1350 nm": 7.4}, "mean_interband_ε2_from_800_to_2500_nm": 27}, "structure": {"cell": {"a": 6.738, "c": 5.258}, "sites": [["Hf", "8m", 0.1508, 0.3452, 0], ["Ga", "2a", 0, 0, 0.25], ["Al", "2c", 0.5, 0.5, 0.25]], "relaxed_in": "r²SCAN", "starting_structure": "a calculated one from the Alexandria database"}, "ground_state": {"method": "r²SCAN", "program": "dft", "energy_above_hull_meV_per_atom": 19, "magnetic_order": "none"}, "notes_on_the_results": {"notes": ["The free electrons' plasma energy is 3.75 eV (3.1 across c and 4.8 along c). The plasmon is given for light polarised along c, where the crystal conducts best. That polarisation's ε₁ first rises through zero at 1.99 eV, but with an ε₂ of 10 that is too damped to count as a plasmon. The lowest zero that is sharp, or has little loss, is the plasmon at 16.43 eV.", "Up to 8 eV, the mean ε₂ of the transitions between bands has local peaks of 16 at 2.5 eV and 11 at 6.4 eV. For light polarised along c, the ε₂ of the transitions between bands is already over 1 at 0.3 eV, the lowest energy that is looked at, so no onset is given. A clear window, in which it stays under 1 just above the plasmon, is looked for only where the plasmon lies under 5 eV.", "At 633 nm, by axis, ε is 4.2 + 15i across c and −0.48 + 10i along c.", "The absorption of a small sphere of it in water has no strong, clear peak between 0.5 and 5 eV, but rises to 47 μm² per μm³ by 5 eV. The sphere's plasmon needs ε₁ near −3.5 and a small ε₂.", "From 1.38 eV to 1.98 eV, ε₁ is negative for one polarisation and positive for another, and that is the widest of several such stretches. But to count as hyperbolic it has to be larger in size than ε₂ in both, and no such range is 0.05 eV wide. Within that stretch it comes nearest at 1.81 eV, where ε is 3.3 + 15i across c and −2.4 + 11i along c."]}, "run_times": {"this_property": ["r²SCAN single point with independent-particle optics (12 atoms, 250 k-points, 231 bands, k·p interpolation between the k-points): 4.7 min on 4 vCPUs (Intel Xeon)."]}}